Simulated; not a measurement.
{"formula": "Zr2CN", "space_group": "P4/mmm", "property": "phonon-limited electrical resistivity", "method": {"name": "Harmonic phonons and their coupling to the electrons by linear response in r²SCAN, without spin–orbit coupling, and then the Boltzmann equation, whose result our own script scales to the converged plasma energy", "program": "dft", "known_error": "In our tests it gave 0.35 to 1.6 times the measured resistivities of 37 compounds, and typically 0.85 times."}, "notes": ["The mesh of phonons stands for a supercell 13 Å wide. The electrons' smearing of 0.4 eV, with which the phonons were calculated, can hide a weak charge-density wave. For the sums over the Fermi surface, the phonons and their coupling were interpolated onto a much denser mesh.", "The resistivity that is given without an axis is the inverse of the conductivity's mean over directions, the mean free path is a mean too, and the plasma energy a root mean square.", "In our tests on 20 superconductors, λ in r²SCAN was typically 1.5 times the value inferred from experiment."], "caution": "Some of these results are doubtful; see the notes after them.", "values": {"resistivity_300K_microohm_cm": 14, "resistivity_by_axis_300K_microohm_cm": {"a": 15, "c": 13}, "resistivity_rise_300K_percent_per_K": 0.47, "resistivity_77K_microohm_cm": 1.0, "resistivity_of_8nm_wire_along_best_of_three_axes_300K_microohm_cm": 20, "current_weighted_mean_free_path_300K_nm": 8.7, "drude_lifetime_300K_fs": 9.0, "electronic_thermal_conductivity_by_wiedemann_franz_300K_W_per_m_K": 52, "plasma_energy_eV": 6.2, "plasma_energy_by_axis_eV": {"a": 6.0, "c": 6.4}, "root_mean_square_fermi_speed_1e6_m_per_s": 0.89, "states_of_both_spins_at_fermi_level_per_eV_per_atom": 0.23, "electron_phonon_coupling_lambda": 0.49, "transport_electron_phonon_coupling": 0.6, "phonon_energy_below_which_half_of_the_transport_coupling_lies_meV": 32, "phonon_energy_below_which_half_of_the_resistivity_at_77K_lies_meV": 21}, "structure": {"cell": {"a": 3.289, "c": 4.642}, "sites": [["Zr", "1a", 0, 0, 0], ["Zr", "1d", 0.5, 0.5, 0.5], ["C", "1b", 0, 0, 0.5], ["N", "1c", 0.5, 0.5, 0]], "relaxed_in": "r²SCAN", "starting_structure": "a calculated one from the Open Quantum Materials Database"}, "ground_state": {"method": "r²SCAN", "program": "dft", "energy_above_hull_meV_per_atom": 9, "magnetic_order": "none"}, "notes_on_the_results": {"notes": ["In μΩ cm, the resistivity is 1207 times the transport coupling, λ_tr, over the square of the plasma energy in eV, times 0.80 for how fully 300 K excites the phonons, and times 0.95 for the rest: the current favours the states that scatter least, and the bands change within kT of the Fermi level. The rise with temperature and the value at 77 K are by Ziman's formula, which at 77 K lay 10 to 80% above the full Boltzmann equation in our tests.", "The wire is a square one along c, the best of three directions at right angles, whose walls scatter every electron diffusely. Wires in other directions may differ: in our two tests on cubic metals, they gave up to 7% more in NiAl, and about twice as much in ReO₃.", "The mean free path isn't scaled to the converged plasma energy, and its convergence with the mesh for the Fermi surface wasn't checked. With an eighth of the points on the mesh for the Fermi surface, the resistivity comes out 1% lower, and the wire's differs by 1%. The full mesh's density of states is within 3% of the converged one. The phonons' own mesh wasn't refined.", "The remaining notes are on the crystal's structure and ground state.", "The crystal lies 9 meV per atom above another structure of this formula, one from our own calculations in space group I4_1/amd."]}, "run_times": {"this_property": ["r²SCAN single point (4 atoms, 245 k-points): 3 s on 4 vCPUs (Intel Xeon).", "r²SCAN relaxation (4 atoms, 720 k-points, 4 steps): 8 s on 4 vCPUs (Intel Xeon).", "r²SCAN relaxation (4 atoms, 3,920 k-points, 4 steps): 12 s on 16 vCPUs (Intel Xeon).", "r²SCAN DFPT electron–phonon coupling with its ground state, Boltzmann resistivity and Eliashberg equations (4 atoms, 864 k-points, 32-point q-mesh, 16,384-point fine k- and q-mesh): 7.6 min on 16 vCPUs (Intel Xeon).", "Together these used 2.1 vCPU-hours."]}}